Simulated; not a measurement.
{"step": "CH3OH* → CH2OH* + H*", "face": "Rh(100)", "about": "Part of a network of reactions for the thermal atomic layer deposition of Rh on itself. The slab was cut from the crystal at rev-vdW-DF2's lattice (a = 3.811 Å), and is 7.6 Å thick, with its lowest 60% of atoms held. In rev-vdW-DF2 its surface energy is 14% above that of the lowest face that was tried, (111). In rev-vdW-DF2's tests of this slab with Cl, CO and an adatom, a finer k-mesh than the energies' moved an energy of adsorption by up to 0.01 eV (0.6%), a wider cell (where the site was the same) by 0.007 eV (0.4%), and more held layers by 0.02 eV (1.1%), where the percentages are of those energies' mean size.", "method": "Plane-wave PAW DFT in our DFT code. rev-vdW-DF2 made the structures and vibrations, from starts that learned potentials proposed, and r²SCAN+rVV10, optB88-vdW and RPBE are single points on those structures. optB88-vdW is close kin to rev-vdW-DF2, so their agreement shows little, and RPBE has no dispersion, so it binds large fragments too weakly. A star marks what is adsorbed. Each fragment is alone in its cell on a clean face, where a film that grows is crowded and rough. Energies are electronic, with no zero-point energy unless they say so. The slab is Rh80, with its lowest 48 atoms held, in a cell of 1.16 nm² by 25 Å, with a dipole correction. Its k-mesh is 2×2 shifted for structures and 3×3 for energies, which are extrapolated from a Gaussian smearing of 0.2 eV. Each energy had a search for lower electronic states. rev-vdW-DF2's also tested for a magnet, and the other methods have spin only where it found one. Wavenumbers are with the slab held still, so by the reduced mass the stretch of a bond to one of its atoms is too low, by up to about half where that atom is much the lighter. Reactants and products are each at their lowest found, and apart, from runs that aren't among those timed here. Free molecules and solids were relaxed in rev-vdW-DF2 too, in cells and meshes of their own, and each method has one cutoff for them and the slab. Atoms count as bonded within 1.22 times the sum of their covalent radii plus 0.1 Å, and hollows of different stacking aren't told apart.", "search": "The learned potential PET-MAD began 18 scans and 40 guesses with the bonds half made, and refined the lowest, which it also tried at 24 other places. Another learned potential climbed from 32 copies of the lowest tops. DFT tried 3 of the lowest paths, and a lower one may exist. Moves between sites and conformers are taken to be faster than the step. One calculator jumped between all these structures, which is the likely cause of any warning on its trajectory's energy.", "known_errors": ["Against 15 barriers of small molecules on Ru, Rh, Ir and NiAl, derived from measurements (three are those of functionals that match molecular beams, one of them RPBE), the mean absolute error was 0.41 eV (46% of the mean size) in rev-vdW-DF2, 0.50 (55%) in r²SCAN+rVV10, 0.35 (39%) in optB88-vdW and 0.16 (18%) in RPBE. On average rev-vdW-DF2 put the 7 from the gas 0.56 eV (77%) too low, the 5 splittings on the surface 0.29 eV (31%) too low and the 3 recombinations 0.28 eV (22%) too high. In rev-vdW-DF2, 29 differences between them of over 0.2 eV (0.87 on average) were 58% off, and 86% had the right sign. So rev-vdW-DF2 missed our pass mark (0.2 eV and 25%, with differences under 50% off and 85% right in sign). RPBE met it. Trends between faces are barely tested. No measured case had a halogen, a precursor or a large ligand, or was on Mo or a silicide.", "A random 162 steps were searched again on PET-MAD alone, about three times as hard and from another seed. In rev-vdW-DF2 its top was over 0.1 eV lower (about 14% of a typical barrier) in 24, and that much higher in 11. Only 10 of the lower ones were converged saddles that lead to the products, and those were at most 0.5 eV lower.", "As a test of the program alone, VASP made r²SCAN+rVV10 single points on the same structures for 1099 steps of smaller fragments without spin. Its barriers differed from our DFT code's by a mean 0.004 eV (0.6% of their mean size), and by at most 0.03."], "outcome": "The top is a saddle that was converged on DFT's forces, with a negative curvature along its mode. DFT relaxations from its two sides gave the structures before and after it. Those could stop at 0.05 eV/Å, so either may be a shelf and no true minimum.", "top_above_the_reactants_eV": {"rev-vdW-DF2": 0.48, "r²SCAN+rVV10": 0.43, "optB88-vdW": 0.58, "RPBE": 0.72, "range": "0.29 eV, 52% of their mean size (0.15 eV without RPBE)"}, "top_above_the_free_molecule_eV": {"rev-vdW-DF2": -0.19, "r²SCAN+rVV10": -0.39, "optB88-vdW": -0.13, "RPBE": 0.64, "range": "1.03 eV, 305% of their mean size (0.26 eV without RPBE)", "signs": "differ, but only by RPBE's"}, "reaction_energy_eV": {"rev-vdW-DF2": -0.23, "r²SCAN+rVV10": -0.34, "optB88-vdW": -0.16, "RPBE": 0.04, "range": "0.38 eV, 197% of their mean size (0.18 eV without RPBE)", "signs": "differ, but only by RPBE's"}, "rates": {"about": "By transition-state theory, at kT/h over the highest in free energy of the top and the two sides, with no tunnelling, diffusion or count of equivalent paths. Where two fragments meet, a constant is per site, and is to be multiplied by both coverages. The adsorbate's atoms vibrate harmonically on a rigid slab, with imaginary modes and those under 50 cm⁻¹ raised to that, which understates the entropy of what is loosely bound.", "°C": [200, 300, 400], "forward": {"rev-vdW-DF2_zero_point_change_to_the_top_eV": -0.16, "rev-vdW-DF2_prefactor_over_the_top_at_300_°C_per_s": "3.3e+11", "log10_rate_constant_per_s": {"rev-vdW-DF2": [8.1, 8.7, 9.1], "r²SCAN+rVV10": [8.6, 9.1, 9.5], "optB88-vdW": [7.0, 7.8, 8.4], "RPBE": [5.6, 6.6, 7.4], "range": [3.0, 2.5, 2.1], "range_without_RPBE": [1.6, 1.3, 1.1]}}, "backward": {"rev-vdW-DF2_zero_point_change_to_the_top_eV": 0.0, "rev-vdW-DF2_prefactor_over_the_top_at_300_°C_per_s": "4.7e+12", "log10_rate_constant_per_s": {"rev-vdW-DF2": [5.1, 6.4, 7.4], "r²SCAN+rVV10": [4.5, 5.9, 6.9], "optB88-vdW": [4.8, 6.2, 7.2], "RPBE": [5.4, 6.7, 7.6], "range": [0.9, 0.8, 0.7], "range_without_RPBE": [0.6, 0.5, 0.5]}}, "from_the_gas": {"about": "Of an ideal gas that is trapped at every collision, and then either leaves or takes this step, on 15 sites a nm².", "collisions_per_site_and_s_at_10_Pa": [14000.0, 13000.0, 12000.0], "log10_chance_per_collision": {"rev-vdW-DF2": [-1.2, -1.7, -1.9], "r²SCAN+rVV10": [0.0, -0.2, -0.5], "optB88-vdW": [-1.9, -2.2, -2.4], "RPBE": [-10.0, -8.9, -8.1], "range": [10.0, 8.7, 7.6], "range_without_RPBE": [1.9, 2.0, 1.9]}}}, "in_rev-vdW-DF2": {"apart": {"CH3OH*": "O to 1 Rh", "CH2OH*": "C to 1 Rh; O to 1 Rh", "H*": "H to 2 Rh"}, "along_the_path": {"before": {"eV_against_the_top_on_the_structures_mesh": -0.47, "parting_C1–H3_Å": 1.1, "bonded": "O to 1 Rh"}, "top": {"eV_against_the_top_on_the_structures_mesh": 0.0, "parting_C1–H3_Å": 1.45, "bonded": "C to 1 Rh; H to 2 Rh; O to 1 Rh"}, "after": {"eV_against_the_top_on_the_structures_mesh": -0.63, "parting_C1–H3_Å": 2.87, "bonded": "C to 1 Rh; H to 2 Rh; O to 1 Rh"}}, "at_the_top": {"bonds_to_the_slab_Å": {"C1–Rh(s)": [2.24], "H3–Rh(s)": [1.7, 2.01], "O5–Rh(s)": [2.31]}, "own_bonds_Å": {"C1–H2": 1.1, "C1–H4": 1.1, "C1–O5": 1.42, "O5–H6": 0.99}, "bader_charge_e": 0.0, "bader_charges_e": {"C1": 0.34, "H2": 0.08, "H3": -0.0, "H4": 0.06, "O5": -1.03, "H6": 0.56}, "work_function_eV": {"clean": 5.37, "with_it": 4.83}, "d_band_centre_of_the_bonded_atoms_when_clean_eV": -1.7, "largest_move_of_a_slab_atom_Å": 0.12, "wavenumbers_cm-1": "816i 96 131 188 238 401 500 659 774 946 1056 1162 1300 1383 1611 2949 3011 3428", "structure_Å": "C1 0.00 0.00 2.24; H2 -1.06 0.24 2.36; H3 0.98 0.52 1.30; H4 0.59 0.46 3.05; O5 0.13 -1.42 2.24; H6 1.08 -1.66 2.29; Rh(s) -0.23 0.66 0.11; Rh(s) 2.51 0.62 0.00; Rh(s) -0.22 -2.11 0.06"}}, "notes": ["No barrier was sought between the gas and its adsorbed state."], "run_times": ["a search for a fragment's poses with the learned potential PET-MAD (86 atoms): 307 s on 16 vCPUs (Intel Xeon).", "a search for a step's saddles with the learned potential PET-MAD (86 atoms): 1,848 s on 16 vCPUs (AMD EPYC).", "rev-vdW-DF2 search for a saddle and its ends in our DFT code, with the learned potential PET-MAD choosing the steps (86 atoms): 2,339 s on 16 vCPUs (Intel Xeon).", "rev-vdW-DF2 relaxation of a slab in our DFT code (80 atoms): 67 s on 16 vCPUs (Intel Xeon).", "rev-vdW-DF2 single point on a slab in our DFT code, with a search for lower electronic states, 3 runs (80 to 86 atoms): 36 to 832 s each on 16 vCPUs (AMD EPYC, Intel Xeon).", "r²SCAN+rVV10 single point on a slab in our DFT code, with a search for lower electronic states, 2 runs (80 to 86 atoms): 157 to 237 s each on 16 vCPUs (AMD EPYC).", "optB88-vdW single point on a slab in our DFT code, with a search for lower electronic states, 2 runs (80 to 86 atoms): 129 to 140 s each on 16 vCPUs (Intel Xeon).", "RPBE single point on a slab in our DFT code, with a search for lower electronic states, 2 runs (80 to 86 atoms): 57 to 153 s each on 16 vCPUs (AMD EPYC, Intel Xeon).", "searches for saddles and their ends with a learned potential, and not DFT (86 atoms): 17 s on one shared H100.", "rev-vdW-DF2 force constants of an adsorbate by finite differences in our DFT code (86 atoms): 2,136 s on 16 vCPUs (Intel Xeon)."]}